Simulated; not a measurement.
{"formula": "Rh2GeAs", "space_group": "Pmn2_1", "property": "optical response and colour of a metal", "method": {"name": "r²SCAN", "program": "dft", "known_error": "In our tests on 21 metals, its reflectance near 633 nm missed the measured one by 4 percentage points in the median, but by 19 to 28 in copper, TiN and AuAl₂, and in an earlier test by 38 in VN."}, "notes": ["The spectrum is that of independent particles, without local fields or spin–orbit coupling. The free electrons' damping isn't calculated, but taken as 0.1 eV. The transitions between bands are smeared by 0.1 eV, and their lifetimes, which would smooth peaks and dips, are left out.", "A reflectance is a flat surface's at normal incidence, and the colour is that of its mirror reflection in daylight. They and ε are means over polarisations. The film is free-standing and has that mean ε, and the sunlight is AM1.5G. The sphere is far smaller than the wavelength, and a value for a range is a mean over photon energy.", "The lowest plasmon is taken as the first energy at which ε₁ rises through zero with an ε₂ under 2, or under 5 if that zero is sharp. The strongest peak of energy loss can lie far higher. Over 8 eV ε₁ often grazes zero, so the plasmon can be many eV wide, and another zero could have counted. Its energy hasn't been tested against measurement."], "values": {"unscreened_plasma_energy_of_free_electrons_eV": 3.58, "least_unscreened_plasma_energy_over_polarisations_eV": 2.43, "polarisation_of_plasmon_and_onset": "along a", "lowest_plasmon_eV": 20.06, "interband_onset_eV": null, "reflectance_percent": {"450 nm": 48, "550 nm": 52, "633 nm": 51, "650 nm": 51}, "permittivity_at_633_nm": {"ε1": 12, "ε2": 22}, "interband_ε2": {"0.5 eV": 3.5, "0.75 eV": 7.1, "1 eV": 13, "1.25 eV": 18, "1.5 eV": 19, "2 eV": 21, "3 eV": 17, "5 eV": 12}, "colour_CIELAB": {"L*": 77, "a*": -1, "b*": 3, "C*": 3}, "sunlight_absorbed_by_an_opaque_piece_percent": 50, "daylight_through_a_10_nm_film_percent": 21, "width_of_hyperbolic_range_eV": 0.13, "absorption_of_a_small_sphere_in_water_um2_per_um3": {"400 to 700 nm": 10, "700 to 1350 nm": 3.0}, "mean_interband_ε2_from_800_to_2500_nm": 12}, "structure": {"cell": {"a": 3.575, "b": 5.554, "c": 6.177}, "sites": [["Rh", "2a", 0, 0.2484, 0], ["Rh", "2a", 0, 0.7533, 0.0989], ["Ge", "2a", 0, 0.5531, 0.7139], ["As", "2a", 0, 0.0645, 0.3772]], "relaxed_in": "r²SCAN", "starting_structure": "a calculated one from the Open Quantum Materials Database"}, "ground_state": {"method": "r²SCAN", "program": "dft", "energy_above_hull_meV_per_atom": 0, "magnetic_order": "none"}, "notes_on_the_results": {"notes": ["The free electrons' plasma energy is 3.58 eV (4.8 along a, 2.4 along b and 3.1 along c). The plasmon is given for light polarised along a, where the crystal conducts best. That polarisation's ε₁ first rises through zero at 0.81 eV, but with an ε₂ of 9.9 that is too damped to count as a plasmon. The lowest zero that is sharp, or has little loss, is the plasmon at 20.06 eV.", "Up to 8 eV, the mean ε₂ of the transitions between bands has a local peak of 21 at 2.0 eV. For light polarised along a, the ε₂ of the transitions between bands is already over 1 at 0.3 eV, the lowest energy that is looked at, so no onset is given. A clear window, in which it stays under 1 just above the plasmon, is looked for only where the plasmon lies under 5 eV.", "At 633 nm, by axis, ε is 4.1 + 22i along a, 19 + 13i along b and 14 + 30i along c. Depending on the polarisation, it reflects 52% along a, 45% along b and 56% along c, a contrast of 11 points.", "The absorption of a small sphere of it in water has no strong, clear peak between 0.5 and 5 eV, but rises to 38 μm² per μm³ by 5 eV. The sphere's plasmon needs ε₁ near −3.5 and a small ε₂.", "From 0.59 eV to 0.72 eV the crystal is hyperbolic: ε₁ is negative for one polarisation and positive for another, and in both larger in size than ε₂. The loss matters least at 0.66 eV, where ε is −20 + 11i along a, 8.0 + 4.6i along b and 17 + 12i along c. Its lower end is set by the positive ε₁, and just beyond it ε is 9.9 + 11i along c. Its upper end is set by the negative ε₁, and just beyond it ε is −9.5 + 9.9i along a."]}, "run_times": {"this_property": ["r²SCAN single point with independent-particle optics (8 atoms, 480 k-points, 240-point k-mesh for the optics, 122 bands, k·p interpolation between the k-points): 2.1 min on 4 vCPUs (AMD EPYC)."]}}